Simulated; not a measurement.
{"formula": "Y3Cu2Al7", "space_group": "R-3m", "property": "orbital make-up of the electronic states", "method": {"name": "r²SCAN, with Löwdin's projections of the states", "program": "our DFT code", "known_error": "In our tests on 61 crystals, our DFT code and VASP agreed within 0.05 eV on a centre and 1 point on a share nine times in ten, but another choice of orbitals often changes a share by 10 to 60% of itself, and typically moves a centre by 0.1 eV, or by 0.3 for an early metal's d and 0.7 for a metal's p."}, "notes": ["Our DFT code projects the states on free atoms' orbitals, made orthogonal by Löwdin's method, and our own script averages over energy, so counts and shares are approximate.", "A shell's centre is the mean energy of the middle 80% of its filled states, over all its element's atoms, and its marks are the means around their 10% and 90% points. Its count includes its share of the bonds, so a formally empty shell has one too.", "Energies are from the Fermi level, and states are counted down to −12 eV, or −17 for Y 4d and Al 3p. A shell may have gaps between its marks, so its centre is a mean and needn't be a level. Weight in a distant band can pull a mark far out, and the centre too.", "Densities of states are of both spins, and are converged to about 5%, except beside narrow peaks and in dips. Those at the Fermi level are averaged over about 0.1 eV, so beside a steep edge they take in its tail.", "The rest of the states lies in shells that aren't named, such as most elements' outer s, or in no orbital, as between the atoms. Most metals' empty p shells aren't projected on, so their neighbours' counts and shares take in part of that weight.", "The d shell of Y is wide enough to take in part of the neighbours' states, so its weight in the filled states and at the Fermi level can be too high."], "structure": {"cell": {"a": 5.476, "c": 25.348}, "sites": [["Y", "3a", 0, 0, 0], ["Y", "6c", 0, 0, 0.1421], ["Cu", "6c", 0, 0, 0.3351], ["Al", "3b", 0, 0, 0.5], ["Al", "18h", 0.1639, 0.8361, 0.2552]], "relaxed_in": "r²SCAN", "starting_structure": "a calculated one from the Materials Project"}, "values": {"filled_shells": {"Y 4d": {"electrons_per_atom": 2.2, "centre_eV": -1.96, "lower_mark_eV": -5.6, "upper_mark_eV": -0.3}, "Cu 3d": {"electrons_per_atom": 9.7, "centre_eV": -3.79, "lower_mark_eV": -4.6, "upper_mark_eV": -2.8}, "Al 3p": {"electrons_per_atom": 2.4, "centre_eV": -3.28, "lower_mark_eV": -7.3, "upper_mark_eV": -0.8}}, "states_at_the_fermi_level_per_eV_per_atom": 0.4, "mean_states_per_eV_per_atom_in_ranges_from_the_fermi_level": {"−1.5 to 0 eV": 0.45, "−0.3 to 0 eV": 0.43, "0 to 0.3 eV": 0.31, "0 to 1.5 eV": 0.37}, "shares_at_the_fermi_level_percent": {"Y 4d": 53, "Al 3p": 33, "Cu 3d": 3, "the rest": 11}, "states_at_the_fermi_level_per_eV_per_atom_of_its_element": {"Y 4d": 0.85, "Cu 3d": 0.067, "Al 3p": 0.23}}, "ground_state": {"method": "r²SCAN", "program": "our DFT code", "energy_above_hull_meV_per_atom": 0, "magnetic_order": "none"}, "notes_on_the_results": {"notes": ["Within 1.5 eV of the Fermi level the density of states, per eV and atom and averaged over about 0.1 eV, is highest (0.69) at +1.35 eV. Within 1.5 eV of the Fermi level it is lowest (0.18) at +0.70 eV."]}, "run_times": {"this_property": ["Our DFT code, r²SCAN single point with density of states (12 atoms, 8×8×8 k-mesh, 14×14×14 k-mesh for the density of states): 26 s on 16 vCPUs (AMD EPYC)."]}}